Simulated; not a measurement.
{"material": "amorphous As₂₇Ge₂₁Si₁₈Se₃₄", "family": "selector and phase-change alloys", "design": {"base": "Se", "second": "As", "second_percent": 27, "third": "Si", "third_percent": 18, "fourth": "Ge", "fourth_percent": 21}, "nominal_atomic_percent": {"As": 27.0, "Ge": 21.0, "Se": 34.0, "Si": 18.0}, "method": "One cell of this glass, which learned potentials quenched from the melt and DFT then relaxed. One cell's values scatter about the glass's. The melts were cooled under a load, which was chosen to bring six trial glasses near their measured densities. So fast a quench leaves more disorder than a real glass has, and the composition may really crystallise or unmix. VASP then calculated the cells in r²SCAN+rVV10 at one k-point, without spin. A cell counts as relaxed if no force is over 0.15 eV/Å. A learned potential proposes how the ions follow a strain or a field, and directions in which it slides are pinned. That can leave one cell's modulus a fifth too high. The moduli are Voigt's averages, an upper bound. Neighbours are counted within 0.4 Å of the sum of their covalent radii but not across four-membered rings, and their means are over the atoms. The mean bond length averages each kind of bond's median. The formation energy is from the elements' crystals and molecules, whose runs had their own cutoff and k-meshes, with no correction. The electrons' responses are plain r²SCAN's. The spectrum is of independent electrons on a finer mesh, with the empty bands raised by HSE06's shift. Tauc's line is fitted where α is 100,000 to 400,000 per cm. The index is at 1550 nm, from that spectrum alone. The index leaves out the defects' absorption, below the Tauc gap or under 0.25 eV in r²SCAN. A nearly gapless cell's index can be a fifth from the others'.", "check_against_measurements": {"summary": "Against measurements on chalcogenide films and glasses, this method's mean error, and its root-mean-square error in a change, were: density 3% low and 4% (32 cases, and 1 with no value); Young's modulus 14% low and 20% (32 cases); index 7% high and 11% (18 cases); dielectric constant κ 4% high and 24% (8 cases, and 2 with no value); Tauc gap 22% low and 29% (27 cases). Over amorphous materials of all sorts, they were 1% high and 2% for 50 bond lengths, and 1% high and 13% for 53 coordination numbers. Between like materials the Tauc gap did no better than predicting no change. There were too few cases to judge dielectric constant κ. No formation energy or thermal conductivity was compared.", "properties": {"density": {"bar": "met", "least_change_taken_as_resolved": "10%"}, "Young's modulus": {"bar": "missed, with an error in a change of 20%, against a bar of 13% and 44% for predicting no change", "least_change_taken_as_resolved": "22%"}, "refractive index": {"bar": "missed, with an error in a change of 11%, against a bar of 3.5% and 22% for predicting no change", "least_change_taken_as_resolved": "13%"}, "mean bond length": {"bar": "missed, with an error in a change of 2.7% among films, against a bar of 2% and 22% for predicting no change", "least_change_taken_as_resolved": "4%"}, "mean coordination number": {"bar": "missed, with an error in a change of 13% (15% among films), against a bar of 10% and 69% for predicting no change", "least_change_taken_as_resolved": "17%"}}, "failed": {"Tauc gap, between like materials": "an error in a change of 29%, against a bar of 9% and 24% for predicting no change"}}, "atoms_in_the_cell": {"As": 26, "Ge": 21, "Se": 33, "Si": 18}, "density_g_per_cm3": 4.228, "youngs_modulus_gpa": 30.627, "mean_coordination": 3.061, "mean_bond_length_angstrom": 2.42, "formation_energy_ev_per_atom": -0.094, "static_dielectric_constant": 14.516, "refractive_index": 3.288, "tauc_gap_ev": 0.999, "bulk_modulus_gpa": 23.901, "shear_modulus_gpa": 11.904, "electronic_dielectric_constant": 9.335, "hse06_gap_between_levels_at_gamma_ev": 1.001, "failures": [], "structure_from_the_learned_potential": {"cubic_cell_side_angstrom": 13.728, "positions_angstrom": {"As": [[11.763, 10.484, 5.415], [5.695, 8.232, 0.657], [10.758, 6.325, 5.412], [12.741, 1.627, 7.455], [3.583, 13.022, 5.211], [12.53, 3.937, 9.977], [0.597, 7.663, 5.5], [5.631, 10.994, 3.929], [0.41, 6.854, 2.757], [0.725, 13.573, 7.137], [10.738, 1.276, 1.09], [9.088, 5.831, 3.638], [13.193, 6.056, 10.942], [8.206, 1.915, 8.942], [2.91, 7.225, 12.013], [9.341, 13.64, 4.562], [8.132, 11.483, 4.59], [0.681, 6.711, 8.883], [0.569, 3.199, 8.475], [3.908, 0.311, 2.766], [10.173, 11.009, 8.398], [2.314, 1.306, 5.92], [8.807, 2.61, 1.846], [5.789, 3.753, 11.417], [0.084, 9.799, 6.642], [12.072, 8.05, 2.113]], "Ge": [[6.99, 6.028, 0.824], [6.182, 8.759, 2.995], [12.953, 8.632, 8.661], [5.521, 8.14, 6.66], [8.187, 10.842, 6.985], [7.775, 8.673, 6.055], [11.657, 2.013, 11.398], [9.442, 3.247, 10.768], [6.621, 4.573, 5.604], [13.026, 11.069, 3.222], [11.012, 8.48, 4.29], [8.855, 5.8, 10.771], [9.203, 7.108, 7.133], [7.67, 5.831, 8.616], [10.524, 8.549, 8.621], [13.282, 5.305, 7.097], [2.774, 8.606, 5.116], [8.59, 9.135, 3.764], [0.911, 1.921, 10.836], [4.231, 1.281, 7.622], [1.042, 5.146, 0.88]], "Se": [[5.586, 7.06, 8.735], [5.232, 3.603, 3.821], [11.573, 0.667, 9.327], [4.956, 3.699, 7.501], [4.73, 1.755, 0.441], [10.95, 11.356, 1.859], [11.411, 4.716, 0.428], [3.423, 5.19, 1.409], [2.599, 3.661, 11.392], [6.649, 5.936, 11.968], [10.973, 4.778, 8.431], [5.753, 0.286, 5.847], [8.525, 2.936, 5.774], [11.885, 3.335, 4.081], [0.663, 2.823, 1.439], [11.356, 8.905, 12.311], [1.933, 13.683, 12.734], [4.658, 11.576, 13.708], [5.097, 0.272, 10.763], [7.541, 12.986, 1.282], [8.715, 12.834, 11.58], [8.977, 7.498, 0.464], [2.707, 10.104, 3.252], [12.974, 11.791, 11.167], [6.632, 11.794, 8.547], [1.964, 0.019, 9.281], [13.121, 13.537, 3.73], [7.662, 2.487, 12.433], [4.712, 7.161, 4.495], [3.753, 9.697, 6.979], [7.817, 9.283, 11.13], [2.787, 10.49, 10.727], [0.865, 10.021, 0.328]], "Si": [[1.373, 5.398, 12.195], [5.454, 12.38, 1.974], [6.649, 3.683, 9.059], [8.358, 11.2, 9.963], [9.597, 3.557, 3.873], [4.288, 0.008, 12.941], [3.516, 7.314, 0.622], [1.438, 9.1, 12.017], [13.11, 9.494, 10.918], [12.162, 3.01, 1.835], [5.726, 1.422, 3.786], [10.454, 6.356, 1.732], [7.834, 0.791, 2.95], [9.779, 8.103, 10.845], [7.345, 0.774, 10.854], [1.862, 8.545, 1.741], [11.037, 13.374, 2.854], [1.435, 12.27, 10.978]]}}, "structure_relaxed_by_dft": {"cubic_cell_side_angstrom": 13.727, "positions_angstrom": {"As": [[11.74, 10.528, 5.508], [5.723, 8.204, 0.663], [10.731, 6.277, 5.476], [12.691, 1.636, 7.413], [3.605, 13.087, 5.254], [12.495, 3.956, 9.977], [0.545, 7.767, 5.537], [5.604, 11.004, 3.933], [0.462, 6.775, 2.769], [0.747, 13.625, 7.171], [10.791, 1.216, 1.06], [9.142, 5.797, 3.661], [13.177, 6.088, 10.923], [8.127, 1.924, 8.951], [2.911, 7.211, 11.99], [9.395, 13.54, 4.524], [8.094, 11.451, 4.542], [0.667, 6.729, 8.853], [0.564, 3.132, 8.497], [3.932, 0.339, 2.837], [10.134, 10.998, 8.39], [2.277, 1.37, 5.887], [8.878, 2.575, 1.822], [5.727, 3.86, 11.362], [0.082, 9.904, 6.717], [12.143, 8.027, 2.169]], "Ge": [[7.012, 5.988, 0.855], [6.158, 8.785, 2.991], [12.929, 8.641, 8.647], [5.49, 8.139, 6.687], [8.144, 10.854, 6.963], [7.744, 8.66, 6.069], [11.634, 1.939, 11.364], [9.388, 3.238, 10.82], [6.735, 4.614, 5.549], [13.017, 10.955, 3.282], [11.053, 8.466, 4.371], [8.871, 5.846, 10.817], [9.159, 7.1, 7.162], [7.655, 5.866, 8.679], [10.492, 8.557, 8.624], [13.314, 5.274, 7.075], [2.739, 8.642, 5.114], [8.597, 9.076, 3.766], [0.81, 1.87, 10.831], [4.193, 1.406, 7.619], [1.051, 5.154, 0.84]], "Se": [[5.583, 7.135, 8.807], [5.418, 3.633, 3.724], [11.433, 0.684, 9.262], [4.971, 3.793, 7.392], [4.709, 1.73, 0.442], [11.002, 11.3, 1.792], [11.401, 4.694, 0.401], [3.433, 5.171, 1.373], [2.519, 3.576, 11.437], [6.668, 6.012, 11.977], [11.022, 4.705, 8.317], [5.808, 0.343, 5.916], [8.57, 2.883, 5.778], [11.933, 3.306, 4.042], [0.684, 2.809, 1.367], [11.36, 8.902, 12.331], [1.881, 13.662, 12.757], [4.616, 11.551, 0.021], [5.039, 0.218, 10.758], [7.534, 12.98, 1.264], [8.741, 12.934, 11.544], [9.004, 7.466, 0.513], [2.749, 10.098, 3.199], [12.964, 11.774, 11.09], [6.594, 11.78, 8.558], [1.988, 0.065, 9.336], [13.18, 13.448, 3.715], [7.52, 2.547, 12.454], [4.68, 7.156, 4.522], [3.772, 9.76, 6.952], [7.84, 9.373, 11.24], [2.803, 10.49, 10.722], [0.837, 9.966, 0.306]], "Si": [[1.358, 5.387, 12.174], [5.444, 12.403, 1.977], [6.613, 3.729, 9.017], [8.337, 11.243, 9.977], [9.648, 3.511, 3.869], [4.236, 13.705, 12.942], [3.53, 7.299, 0.592], [1.448, 9.08, 11.994], [13.108, 9.458, 10.912], [12.195, 2.982, 1.784], [5.81, 1.419, 3.822], [10.524, 6.336, 1.767], [7.899, 0.764, 2.938], [9.767, 8.159, 10.862], [7.264, 0.816, 10.872], [1.874, 8.507, 1.725], [11.105, 13.31, 2.8], [1.437, 12.258, 10.978]]}}, "run_times": ["melt and quench on a learned NEP in LAMMPS, and an anneal on PET-MAD-S 1.6, 6 runs (96 to 101 atoms): 1,351 to 1,449 s each on 4 vCPUs (AMD EPYC).", "r²SCAN+rVV10 relaxation in VASP, 6 runs (96 to 101 atoms): 312 to 866 s each on 16 vCPUs (AMD EPYC, Intel Xeon).", "r²SCAN response to a field in VASP, 3 runs (96 to 99 atoms): 1,369 to 2,503 s each on 16 vCPUs (AMD EPYC, Intel Xeon).", "r²SCAN+rVV10 force constants in VASP, 3 runs (96 to 99 atoms): 321 to 410 s each on 16 vCPUs (Intel Xeon).", "r²SCAN+rVV10 elastic constants in VASP, 6 runs (96 to 101 atoms): 550 to 1,162 s each on 16 vCPUs (AMD EPYC, Intel Xeon).", "HSE06 levels in VASP, 4 runs (96 to 101 atoms): 120 to 299 s each on 16 vCPUs (AMD EPYC, Intel Xeon).", "r²SCAN optical spectrum in VASP, 4 runs (96 to 101 atoms): 361 to 747 s each on 16 vCPUs (AMD EPYC, Intel Xeon).", "r²SCAN response to a field in VASP, with no result: 118 s on 16 vCPUs (AMD EPYC)."]}